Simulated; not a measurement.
{"formula": "Y2GeWO8", "space_group": "I-4", "property": "Pockels effect", "method": {"name": "r²SCAN perturbation theory for χ⁽²⁾, the Raman tensors, the Born charges and the vibrations at Γ, in a clamped cell at 0 K and at low optical frequency", "program": "The DFT code, with our own scripts for combining those by Veithen, Gonze and Ghosez's formula", "known_error": "In our tests on ten bulk crystals with gaps over 1.5 eV in r²SCAN, a main entry was typically 16% from the measured one and 0.6 to 1.3 times it, but three or four times off against films of AlN and GaN, and other entries were rougher."}, "notes": ["r is in Voigt's notation, with x, y and z along a, b and c. Symmetry gives the entries that aren't listed, and all change sign in the inverted crystal.", "Each largest value is over all polarisations of the light and directions of the field. The field's sense, which isn't given, is the one that makes r positive, and its parts' signs follow that.", "A field E changes the refractive index n by −n³rE/2.", "The values leave out spin–orbit coupling.", "The remaining notes are on the crystal's structure and ground state.", "In a wide-gap oxide of Ti, V, Nb, Ta, Mo or W, the gap in r²SCAN is typically 0 to 15% below the measured edge of absorption, by our tests."], "caution": "The crystal's structure or ground state is in some doubt; see the notes after the results.", "values": {"largest_r_pm_per_V": 3.88, "largest_n3r_pm_per_V": 33.2, "largest_n3r_over_the_permittivity_along_the_field_pm_per_V": 2.09, "of_the_largest_r": {"light_polarised": "at θ = 54° from z and φ = 27° from x", "field": "at θ = 55° from z and φ = 44° from x", "electrons_part_pm_per_V": 0.71, "ions_part_pm_per_V": 3.17, "clamped_permittivity_along_the_field": 16.4, "vibrations_that_give_most": [{"frequency_cm-1": 120, "part_pm_per_V": 1.43, "kinetic_energy": "44% on O, 32% on W, 14% on Y and 11% on Ge"}, {"frequency_cm-1": 65, "part_pm_per_V": 0.79, "kinetic_energy": "51% on W, 23% on O and 20% on Y"}]}, "of_the_largest_n3r_over_the_permittivity": {"light_polarised": "at θ = 64° from z and φ = 27° from x", "field": "at θ = 36° from z and φ = 44° from x", "refractive_index": 2.055, "r_pm_per_V": 3.73, "electrons_part_pm_per_V": 0.67, "ions_part_pm_per_V": 3.07, "clamped_permittivity_along_the_field": 15.5, "vibrations_that_give_most": [{"frequency_cm-1": 65, "part_pm_per_V": 1.38, "kinetic_energy": "51% on W, 23% on O and 20% on Y"}, {"frequency_cm-1": 120, "part_pm_per_V": 0.85, "kinetic_energy": "44% on O, 32% on W, 14% on Y and 11% on Ge"}]}, "r_pm_per_V": {"r41": -3.19, "r63": -2.72, "r13": -1.91, "r51": -1.09}, "electrons_parts_pm_per_V": {"r41": -0.61, "r63": -0.57, "r13": -0.18, "r51": -0.19}, "ions_parts_pm_per_V": {"r41": -2.58, "r63": -2.15, "r13": -1.74, "r51": -0.9}, "refractive_indices_for_light_polarised": {"across c": 2.068, "along c": 2.003}}, "structure": {"cell": {"a": 5.099, "c": 11.02}, "sites": [["Y", "2a", 0, 0, 0], ["Y", "2c", 0, 0.5, 0.25], ["Ge", "2b", 0, 0, 0.5], ["W", "2d", 0, 0.5, 0.75], ["O", "8g", 0.1576, 0.2408, 0.8326], ["O", "8g", 0.17, 0.7608, 0.4126]], "relaxed_in": "r²SCAN", "starting_structure": "a guess, made by putting other elements into another crystal's structure, and relaxing or resizing it with learned potentials"}, "ground_state": {"method": "r²SCAN", "program": "dft", "energy_above_hull_meV_per_atom": 0, "magnetic_order": "none"}, "notes_on_the_results": {"notes": ["The electrons' response keeps r²SCAN's own gap, which is about 3.7 eV on its k-mesh, though a mesh can miss the band edges. The cell is clamped, as above its acoustic resonances, so the part that a piezoelectric strain adds is left out.", "The product n³r is largest for about the same light and field as r.", "The remaining notes are on the crystal's structure and ground state.", "In a separate calculation of its elastic constants at 0 K, a strain lowered the structure's energy, so it came out mechanically unstable. These values are for it undistorted."]}, "run_times": {"this_property": ["r²SCAN DFPT Raman tensors and χ⁽²⁾ with their ground state (12 atoms, 3×3×3 k-mesh, 4×4×4 k-mesh for the density and further k-points of its own for the field's response): 91 s on 16 vCPUs (Intel Xeon).", "r²SCAN DFPT Γ-point phonons, permittivity and Born charges with their ground state (12 atoms, 75 k-points, further k-points of its own for the field's response): 12 s on 16 vCPUs (AMD EPYC).", "Together these used 27 vCPU-minutes."]}}